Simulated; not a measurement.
{"formula": "TlIr(PO4)2", "space_group": "C2/m", "property": "magnetic ground state among collinear orders", "method": {"name": "r²SCAN", "program": "The DFT code, and the DFT code for spin–orbit coupling, in r²SCAN's locally collinear form", "known_error": "On insulators without a U in our tests, it told rightly whether a magnet has a net moment or is an antiferromagnet in 124 of 135, missed measured ordered moments by 0.4 μB on average, and gave an order to 9 of 22 that really have none. Its competing phases and elements may have used any of our builds. Put on one zero, their energies agreed within 0.13 meV per atom in nine of ten, but about one magnetic run in fifty ended in another state."}, "notes": ["The moments are spins alone, and a site's is that within a sphere whose radius is about 0.4 of its atom's shortest bond. That holds only a third to three quarters of a 4d or 5d ion's spin.", "A label such as O1 counts that element's sites, in the structure's order.", "The values with spin–orbit coupling rest on a further run, with no atom moved and the spins started along c. All the others leave it out.", "The ground state's two gaps alone don't show whether spin–orbit coupling has inverted the bands.", "The magnetic orders were compared without spin–orbit coupling, which is strong on Ir, and can change which is lowest."], "caution": "Some of these results are doubtful; see the notes after them.", "values": {"magnetic_order": "antiferromagnetic", "kind_of_order_is_decided_in_this_method": true, "net_moment_μB_per_formula_unit": 0.0, "site_moments_μB": {"Ir": [0.7, -0.7], "O1": [0.09, -0.09], "O3": [0.07, -0.07]}, "with_spin_orbit": {"sizes_of_spin_moments_μB": {"Ir": 0.61}}, "without_it_on_the_same_k_points": {"sizes_of_spin_moments_μB": {"Ir": 0.71}}, "list_of_orders": [{"order": "the ground state's order (spins opposed in half of the Ir–Ir pairs at 4.79 Å and all at 8.24 Å)", "energy_meV_per_magnetic_atom": -62}, {"order": "spins opposed in half of the Ir–Ir pairs at 4.79 Å and none at 8.24 Å", "energy_meV_per_magnetic_atom": -61}, {"order": "spins opposed in all of the Ir–Ir pairs at 4.79 Å and all at 8.24 Å", "energy_meV_per_magnetic_atom": -14.3}, {"order": "spins opposed in all of the Ir–Ir pairs at 4.79 Å and none at 8.24 Å", "energy_meV_per_magnetic_atom": -13.9}, {"order": "parallel spins", "energy_meV_per_magnetic_atom": 0}]}, "structure": {"cell": {"a": 8.064, "b": 5.2, "c": 8.226, "beta": 95.46}, "sites": [["Tl", "2a", 0, 0, 0], ["Ir", "2c", 0, 0, 0.5], ["P", "4i", 0.3717, 0, 0.6889], ["O", "4i", 0.2417, 0, 0.5363], ["O", "4i", 0.3116, 0, 0.8533], ["O", "8j", 0.0128, 0.2609, 0.3315]], "relaxed_in": "r²SCAN", "starting_structure": "a calculated one, made by putting other elements into a structure from the Materials Project or the Crystallography Open Database and relaxing it with the learned potential PET-OMat"}, "ground_state": {"method": "r²SCAN", "program": "The DFT code, and the DFT code for spin–orbit coupling, in r²SCAN's locally collinear form", "energy_above_hull_meV_per_atom": 53}, "notes_on_the_results": {"notes": ["By their coarse meshes of k-points, the list's energies can be several meV off.", "Spins are opposed in half of the Ir–Ir pairs at 4.80 Å and in all at 5.20 Å. The spins form alternating (1 1 −1) layers, 3.9 Å apart.", "This is the lowest state found from seven collinear starts. The list's distances and energies, per Ir, are from rougher runs with fewer k-points, on the structure relaxed from parallel spins. With the two compared states relaxed and with the full k-points, this state lies 67 meV per Ir below parallel spins. The list leaves out further states, from −0.2 up. In the list, the states at −14.3 and 0 are metals.", "In its magnetic order, a distortion strains the crystal by up to 0.2% and shifts atoms by up to 0.01 Å, which is averaged out in the structure that is given.", "Without a U, the gap in r²SCAN of a compound with moments on an open d shell can be several times too narrow.", "The two runs' gaps are 0.22 eV with the coupling and 0.31 eV without it. The gap with the coupling is given as it stands, so its difference from the ground state's own gap includes the change of PAW data. The spins' common axis was held where it started, and another may be lower in energy.", "With spin–orbit coupling, Ir's spin density can point many ways within each atom, and r²SCAN has no unique form for that. The run with it takes the locally collinear form, which follows the spin's direction at each point. The gap and Ir's spin can depend strongly on that choice, and on the code. The projected form, which is the DFT code's default and takes only the spin along one axis, tends to give narrower gaps, and the multicollinear form wider ones. None is known to be the most accurate.", "The integral of the spin density's size, whatever its direction, is 1.56 μB per formula unit with the coupling and 1.72 without it."]}}